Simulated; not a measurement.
{"material": "amorphous SiO₂/largely crystalline HfO₂ with an oxide layer of 75% V and 25% La", "family": "dipole layers between amorphous silica and largely crystalline hafnia", "design": {"dopant": "La", "codopant": "V", "share": 75}, "added_cations_1e14_per_cm2": {"La": 1.81, "V": 5.44}, "method": "Learned potentials made this structure. NEP89 quenched the two films, and PET-MAD relaxed them, and then, with every mass set to 25 u, melted the middle of the stack at 5000 K, held it at 3200 K for 4.5 ps, cooled it to 1400 K in 9 ps and then to 100 K, and relaxed it. r²SCAN at 500 eV (PAW, Γ point, dipole correction) then relaxed it for up to 12 steps, towards 0.12 eV/Å. Atoms tagged 0 stayed where the potentials put them, and those tagged 2 moved as one body. The undoped stacks' and crystalline oxides' values were calculated beforehand in the DFT code, with the same PAW files. A threshold shift is the vacuum step of a blank, which is the same stack with a layer of HfO₂, less this stack's.", "check_against_measurements": "This method missed its check: for six elements, differences between mean shifts were 0.32 V off, where 0.25 was allowed and predicting no change gives 0.44. That supports a large change's direction, and not its size. The other quantities are unchecked. No measured shift was compared for V.", "limits": "There is no silicon channel, gate metal or fixed charge, and the layer was put at the interface by hand. The potentials have no explicit long-range electrostatics. PET-MAD's energies favour large dipoles more than r²SCAN's do, so it probably exaggerates differences between layers. The slab's free faces can set its gap. The melt's height is fixed by an assumed volume for each oxide, which the added thickness mostly repeats.", "note": "This is one small glass. Its step scatters from glass to glass by 0.6 to 1.2 V, depending on the layer, so only the mean of many is a prediction. A state's shares are as the DFT code divides it among the atoms, and another division would give other shares.", "zero_of_the_shifts": "The blank only adds HfO₂ to HfO₂, which should shift nothing, yet its vacuum step lies 0.26 ± 0.05 V from that of the stack with no layer, for an unknown cause. So the zero of these shifts is unsure by about that much, and those from the blank were mostly more negative than the measured ones.", "threshold_shift_of_all_cells_V": {"mean": -0.343, "standard_error": 0.073, "cells": 127, "mean_from_the_stack_with_no_layer": -0.077}, "r2SCAN": {"vacuum_step_hafnia_less_silica_eV": -1.736, "slab_gap_eV": 1.923, "highest_filled_state_shares": {"O": 0.95, "Si": 0.01, "Hf": 0.01, "V": 0.01, "La": 0.01}, "lowest_empty_state_shares": {"O": 0.23, "Si": 0.0, "Hf": 0.03, "V": 0.74, "La": 0.0}, "threshold_shift_V": 0.566, "largest_force_left_eV_per_angstrom": 0.068, "dopants": {"La": {"effective_coordination_number": 5.4, "oxygen_bond_angstrom": 2.463, "share_of_its_oxygens_on_Si": 0.08, "share_of_its_oxygens_on_Hf": 0.46}, "V": {"effective_coordination_number": 3.95, "oxygen_bond_angstrom": 1.73, "share_of_its_oxygens_on_Si": 0.21, "share_of_its_oxygens_on_Hf": 0.46}}, "Si_O_Si_bridges": 44, "oxygens_on_one_Si": 8, "O_O_bonds": 0}, "structure_from_the_learned_potentials": {"cell_angstrom": [10.5, 10.5, 30.0], "elements": "O O O O O Si Si O O O O O O O Si O O Si O O O Si Si Si Si O O Si O O O Si O Si O O O O O O O Si O O O Si O Si O O Si Si O O Si O Si O O Si Si O O O Si O Si O O Si O Si Hf Hf Hf Hf Hf O O O O Hf O O Hf O Hf Hf Hf O O O O Hf O Hf O O O O O O O O O O O O O O O Hf Hf O Hf O Hf O O O Hf O Hf O O O O Hf O Hf O Hf Hf Hf O O O O O O O O O Hf O O V O La O O V O O O V La O V O O O O O V O O O V O", "tags": "11101111001111100001111010001011000001101101100001000001001011000110000121212121212221212211122211122221221121121221221211112211111121221221221111111111111111111111111111", "positions_angstrom": [[4.642, 9.246, 12.594], [1.97, 7.364, 10.474], [2.133, 4.823, 10.219], [6.349, 4.383, 5.894], [6.751, 9.077, 9.233], [6.095, 8.623, 12.767], [1.701, 5.996, 11.286], [7.146, 9.415, 11.848], [3.03, 7.819, 6.246], [0.044, 4.913, 8.625], [1.472, 2.317, 11.054], [0.011, 8.119, 15.706], [0.095, 0.449, 9.88], [8.541, 7.236, 11.777], [3.155, 9.875, 12.38], [4.617, 9.996, 6.415], [5.6, 1.878, 5.9], [1.66, 4.864, 8.681], [2.139, 3.711, 7.649], [2.582, 5.953, 12.63], [7.852, 0.715, 10.215], [9.23, 5.931, 12.459], [2.439, 8.672, 9.602], [7.954, 4.515, 6.158], [7.193, 6.422, 11.274], [3.749, 8.804, 8.595], [10.024, 2.492, 7.58], [2.183, 3.877, 6.028], [6.569, 2.934, 10.052], [4.959, 3.397, 7.974], [2.261, 9.195, 13.527], [3.142, 4.705, 13.522], [3.728, 3.622, 5.598], [8.817, 10.15, 6.295], [9.662, 0.844, 5.563], [1.021, 2.878, 5.432], [1.15, 9.013, 8.593], [6.041, 7.06, 12.248], [6.747, 6.56, 9.701], [2.187, 6.271, 8.086], [0.17, 5.693, 11.764], [3.054, 2.264, 11.508], [5.723, 0.973, 8.373], [9.168, 8.862, 10.095], [2.71, 9.706, 10.807], [6.803, 7.678, 8.445], [1.872, 5.429, 5.619], [10.202, 9.527, 9.077], [5.679, 7.827, 7.276], [1.141, 6.525, 20.685], [5.149, 3.364, 6.346], [10.038, 2.383, 5.952], [9.385, 9.998, 7.796], [8.171, 4.303, 7.774], [5.798, 0.552, 6.791], [4.023, 2.19, 10.186], [9.48, 3.697, 8.522], [8.848, 3.365, 5.412], [9.446, 1.804, 12.004], [4.233, 8.568, 7.081], [7.74, 9.624, 10.388], [9.488, 2.984, 9.967], [7.244, 10.468, 6.411], [8.555, 5.945, 5.642], [9.135, 7.288, 6.361], [3.446, 3.536, 12.442], [5.316, 2.36, 9.194], [8.223, 7.359, 7.72], [0.26, 7.228, 6.539], [1.817, 6.752, 6.574], [8.934, 8.699, 5.56], [10.469, 1.807, 10.736], [0.981, 1.323, 24.152], [5.041, 1.313, 20.437], [3.575, 3.074, 23.067], [0.041, 8.299, 20.446], [8.824, 6.573, 23.043], [0.296, 5.596, 16.276], [2.459, 4.822, 22.771], [8.419, 6.606, 16.963], [7.704, 4.824, 22.759], [10.359, 1.39, 20.378], [4.946, 3.078, 24.54], [7.388, 10.068, 24.577], [6.24, 1.322, 24.163], [6.659, 8.181, 18.907], [3.576, 6.575, 23.064], [3.498, 4.733, 16.231], [8.822, 10.073, 23.042], [2.133, 3.071, 24.588], [2.568, 3.048, 17.14], [3.428, 1.156, 19.14], [6.63, 8.903, 14.304], [6.241, 4.823, 24.16], [10.19, 3.073, 24.518], [0.985, 4.821, 24.154], [8.753, 1.288, 19.013], [6.08, 1.106, 15.596], [6.392, 6.552, 20.716], [4.986, 1.33, 22.581], [4.986, 8.324, 22.58], [7.389, 6.573, 24.574], [2.131, 6.574, 24.58], [9.1, 6.534, 20.813], [7.705, 8.323, 22.756], [10.233, 1.327, 22.562], [0.644, 1.494, 15.948], [1.116, 3.088, 20.842], [10.233, 8.327, 22.564], [3.863, 10.024, 20.932], [6.662, 4.851, 18.912], [6.242, 8.321, 24.158], [5.263, 4.844, 20.445], [7.389, 3.074, 24.576], [0.985, 8.324, 24.151], [3.864, 6.592, 20.81], [3.574, 10.076, 23.063], [4.945, 10.076, 24.535], [6.049, 1.82, 18.453], [2.13, 10.074, 24.584], [2.599, 6.492, 19.128], [9.211, 8.308, 18.955], [7.92, 9.861, 19.048], [3.094, 0.732, 15.572], [10.192, 6.574, 24.518], [4.945, 6.575, 24.54], [6.327, 2.999, 20.696], [5.304, 8.302, 20.455], [9.196, 10.047, 20.861], [2.495, 3.09, 19.325], [3.838, 3.062, 20.924], [0.005, 4.823, 20.483], [8.822, 3.074, 23.044], [7.876, 6.538, 19.081], [2.457, 1.326, 22.768], [10.233, 4.822, 22.566], [0.833, 1.962, 18.648], [2.46, 8.327, 22.77], [4.983, 4.828, 22.581], [4.91, 9.227, 16.364], [10.189, 10.079, 24.517], [7.704, 1.323, 22.765], [6.366, 10.221, 20.353], [7.749, 3.118, 19.272], [9.066, 3.058, 20.9], [3.851, 8.493, 18.997], [6.305, 9.822, 15.792], [1.342, 4.804, 18.863], [2.403, 8.612, 15.664], [2.098, 10.188, 17.636], [3.256, 0.99, 12.482], [2.102, 1.312, 16.706], [4.334, 5.278, 14.484], [5.233, 3.604, 16.492], [6.846, 1.824, 12.486], [7.75, 2.151, 11.247], [10.36, 3.5, 16.966], [7.509, 9.864, 17.0], [2.636, 9.799, 19.287], [7.857, 2.987, 17.0], [1.496, 8.255, 18.984], [2.174, 4.225, 14.763], [7.938, 4.991, 11.81], [9.254, 6.007, 14.071], [9.651, 6.688, 15.75], [3.875, 4.734, 18.932], [1.245, 10.193, 20.392], [9.196, 4.631, 18.898], [6.276, 2.354, 16.801], [2.963, 6.489, 17.028]]}, "structure_after_r2SCAN": {"cell_angstrom": [10.5, 10.5, 30.0], "elements": "O O O O O Si Si O O O O O O O Si O O Si O O O Si Si Si Si O O Si O O O Si O Si O O O O O O O Si O O O Si O Si O O Si Si O O Si O Si O O Si Si O O O Si O Si O O Si O Si Hf Hf Hf Hf Hf O O O O Hf O O Hf O Hf Hf Hf O O O O Hf O Hf O O O O O O O O O O O O O O O Hf Hf O Hf O Hf O O O Hf O Hf O O O O Hf O Hf O Hf Hf Hf O O O O O O O O O Hf O O V O La O O V O O O V La O V O O O O O V O O O V O", "tags": "11101111001111100001111010001011000001101101100001000001001011000110000121212121212221212211122211122221221121121221221211112211111121221221221111111111111111111111111111", "positions_angstrom": [[4.534, 9.011, 12.58], [2.022, 7.352, 10.489], [2.17, 4.8, 10.2], [6.349, 4.383, 5.894], [6.766, 9.042, 9.267], [5.957, 8.286, 12.579], [1.678, 5.967, 11.235], [7.03, 9.221, 11.834], [3.03, 7.819, 6.246], [0.044, 4.913, 8.625], [1.453, 2.268, 11.071], [-0.086, 7.62, 15.373], [0.061, 0.444, 9.896], [8.366, 7.031, 11.612], [3.108, 9.789, 12.313], [4.617, 9.996, 6.415], [5.6, 1.878, 5.9], [1.66, 4.864, 8.681], [2.139, 3.711, 7.649], [2.423, 5.827, 12.668], [7.799, 0.672, 10.384], [9.14, 5.721, 12.175], [2.44, 8.658, 9.575], [7.954, 4.515, 6.158], [7.065, 6.184, 11.052], [3.749, 8.804, 8.595], [10.024, 2.492, 7.58], [2.183, 3.877, 6.028], [6.522, 2.888, 10.065], [4.959, 3.397, 7.974], [2.094, 9.043, 13.295], [3.105, 4.509, 13.386], [3.728, 3.622, 5.598], [8.817, 10.15, 6.295], [9.662, 0.844, 5.563], [1.021, 2.878, 5.432], [1.15, 9.013, 8.593], [5.835, 6.78, 11.939], [6.657, 6.419, 9.506], [2.187, 6.271, 8.086], [0.105, 5.669, 11.525], [3.052, 2.144, 11.427], [5.723, 0.973, 8.373], [9.185, 8.857, 10.128], [2.711, 9.729, 10.731], [6.803, 7.678, 8.445], [1.872, 5.429, 5.619], [10.202, 9.527, 9.077], [5.679, 7.827, 7.276], [1.065, 5.858, 20.199], [5.149, 3.364, 6.346], [10.038, 2.383, 5.952], [9.385, 9.998, 7.796], [8.171, 4.303, 7.774], [5.798, 0.552, 6.791], [3.968, 2.068, 10.084], [9.48, 3.697, 8.522], [8.848, 3.365, 5.412], [9.428, 1.874, 12.029], [4.233, 8.568, 7.081], [7.735, 9.573, 10.447], [9.484, 2.964, 9.954], [7.244, 10.468, 6.411], [8.555, 5.945, 5.642], [9.135, 7.288, 6.361], [3.514, 3.472, 12.234], [5.291, 2.334, 9.172], [8.223, 7.359, 7.72], [0.26, 7.228, 6.539], [1.817, 6.752, 6.574], [8.934, 8.699, 5.56], [10.439, 1.8, 10.746], [0.945, 0.638, 23.623], [5.018, 0.663, 19.891], [3.539, 2.389, 22.538], [-0.019, 7.63, 19.945], [8.788, 5.888, 22.515], [0.14, 5.086, 15.974], [2.423, 4.137, 22.242], [8.214, 6.076, 16.519], [7.668, 4.139, 22.23], [10.31, 0.728, 19.855], [4.91, 2.393, 24.011], [7.352, 9.383, 24.048], [6.204, 0.637, 23.634], [6.612, 7.521, 18.433], [3.54, 5.89, 22.535], [3.574, 4.185, 16.022], [8.786, 9.388, 22.514], [2.096, 2.386, 24.059], [2.587, 2.422, 16.703], [3.375, 0.495, 18.607], [6.562, 8.179, 14.095], [6.205, 4.138, 23.631], [10.154, 2.388, 23.99], [0.949, 4.136, 23.625], [8.695, 0.602, 18.54], [6.084, 0.432, 15.073], [6.333, 5.865, 20.198], [4.949, 0.645, 22.053], [4.95, 7.639, 22.051], [7.353, 5.888, 24.046], [2.095, 5.889, 24.052], [9.046, 5.841, 20.302], [7.669, 7.638, 22.227], [10.197, 0.642, 22.033], [0.823, 0.858, 15.394], [1.066, 2.404, 20.35], [10.197, 7.642, 22.035], [3.785, 9.369, 20.4], [6.618, 4.17, 18.387], [6.206, 7.636, 23.63], [5.234, 4.155, 19.914], [7.353, 2.39, 24.048], [0.948, 7.639, 23.622], [3.825, 5.89, 20.318], [3.538, 9.392, 22.534], [4.909, 9.392, 24.006], [5.982, 1.187, 17.892], [2.094, 9.389, 24.055], [2.527, 5.859, 18.693], [9.171, 7.626, 18.463], [7.882, 9.179, 18.604], [3.328, 0.182, 15.221], [10.156, 5.89, 23.989], [4.909, 5.89, 24.011], [6.299, 2.311, 20.15], [5.252, 7.629, 19.941], [9.15, 9.361, 20.366], [2.43, 2.432, 18.84], [3.809, 2.412, 20.388], [-0.063, 4.143, 19.951], [8.786, 2.389, 22.515], [7.811, 5.863, 18.577], [2.421, 0.641, 22.24], [10.197, 4.137, 22.037], [0.774, 1.318, 18.129], [2.424, 7.642, 22.242], [4.947, 4.143, 22.052], [4.826, 8.651, 16.093], [10.153, 9.394, 23.988], [7.668, 0.638, 22.236], [6.294, 9.558, 19.86], [7.738, 2.453, 18.714], [9.023, 2.407, 20.368], [3.793, 7.815, 18.523], [6.226, 9.19, 15.482], [1.318, 4.138, 18.392], [2.33, 7.952, 15.219], [2.081, 9.515, 17.143], [3.292, 0.902, 12.445], [2.223, 0.668, 16.271], [4.295, 5.048, 14.347], [5.286, 2.972, 15.92], [6.836, 1.995, 12.582], [7.71, 2.197, 11.296], [10.438, 2.848, 16.33], [7.497, 9.267, 16.605], [2.59, 9.143, 18.814], [7.895, 2.29, 16.477], [1.452, 7.618, 18.527], [2.173, 3.828, 14.551], [7.885, 4.762, 11.501], [9.144, 5.577, 13.766], [9.537, 6.199, 15.425], [3.864, 4.089, 18.353], [1.186, 9.552, 19.889], [9.162, 3.958, 18.343], [6.294, 1.702, 16.25], [2.866, 5.934, 16.67]]}, "run_times": ["melt and quench of 2 cells with the learned potential PET-MAD, 64 runs (170 atoms): 3,049 to 9,246 s each on 4 vCPUs (AMD EPYC).", "r²SCAN relaxation, 128 runs (170 atoms): 120 to 1,245 s each on 16 vCPUs (AMD EPYC, Intel Xeon).", "HSE06 single point, 4 runs (170 atoms): 857 to 1,393 s each on 16 vCPUs (AMD EPYC, Intel Xeon)."]}